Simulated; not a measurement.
{"formula": "Cu2MgO4", "space_group": "I4_1/a", "property": "point defect", "of": {"defect": "O vacancy"}, "method": {"name": "DD-RSH-CAM supercell at one k-point, with the atoms held where r²SCAN left them after a search in PBEsol, and corrected for its size", "program": "VASP 6.6.1, with our DFT code for the band gap and the permittivities, and pydefect 0.10.1 for the correction", "known_error": "Seven anion vacancies' levels were 0.2 eV from measured ones on average."}, "notes": ["Charges from +2 to 0 were calculated, in a supercell of 84 atoms whose images lie 9.7 Å apart. There, at one mean-value k-point, away from Γ, VASP relaxed six defect structures with PBEsol, and then, with r²SCAN, the best at each charge that the defect held. A relaxation stops, often at its first step in the second functional, once it is predicted to gain under 4 meV more in the first or 8 meV in the second, and that gain is counted. One that runs out of steps may have up to 50 meV left. The size correction (after Kumagai and Oba) uses a static permittivity of 11 to 24 by axis.", "The remaining notes are on the crystal's structure and ground state.", "In our tests on oxides and fluorides of Cu or Ag that is beyond divalent, the gap in r²SCAN was typically 45 to 65% narrower than HSE06's, which may itself be too wide."], "caution": "Some of these results are doubtful; see the notes after them.", "values": {"host_band_gap_eV": 2.7, "stable_charges": null, "transition_levels": [{"charges": "+1/0", "above_valence_band_eV": null, "below_conduction_band_eV": null}]}, "structure": {"origin_choice": 2, "cell": {"a": 5.368, "c": 9.313}, "sites": [["Cu", "8c", 0, 0, 0], ["Mg", "4b", 0, 0.25, 0.625], ["O", "16f", 0.1569, 0.0468, 0.8272]], "relaxed_in": "r²SCAN", "starting_structure": "a calculated one from the Materials Project"}, "ground_state": {"method": "r²SCAN", "program": "our DFT code", "energy_above_hull_meV_per_atom": 12, "magnetic_order": "none"}, "notes_on_the_results": {"notes": ["VASP then ran DD-RSH-CAM on three of the defect's structures and on the perfect cell, with the atoms held. Those are the states that were stable in r²SCAN or might become so, and the hybrid hasn't tested any other charge. The valence-band top is the perfect cell's highest level, moved by r²SCAN's step from its k-point to the true top, and the gap of 2.7 eV is DD-RSH-CAM's by our DFT code. DD-RSH-CAM's share of exact exchange falls from 100% at short range to 11% at long range, which is the inverse of the crystal's electronic permittivity, and is half way between at 0.3 Å. In our tests DD-RSH-CAM gives Cu₂O its measured gap, but makes those of CuCl, CuBr and CuI 0.5 to 0.8 eV too wide.", "As the Fermi level rises through the gap, the defect's charge seems to go from +1 to 0. (+1/0) isn't settled: at a charge of 0, a further electron may well be held like the one before it, but this method can't show by how much. It isn't known whether the defect can turn negative.", "Counting from the valence-band top, the study from r²SCAN's energies, in HSE06's gap of 2.1 eV, has (+2/+1) at 0.81 eV; (+1/0) at 1.35 eV. That puts (+2/+1) 1.31 eV and (+1/0) 0.77 eV below HSE06's conduction-band bottom.", "At a charge of +1, with one unpaired electron, its 2 nearest Cu (at first 1.83 Å away) move by under 0.05 Å on average, and its nearest Mg (at first 2.19 Å away) moves about 0.2 Å outwards.", "At a charge of +1, DD-RSH-CAM leaves a force of 1.4 eV/Å, net of any in the perfect cell, on an atom, so that state might gain up to some tenths of an eV by relaxing.", "At a charge of +1 the host's own atoms have taken moments in the hybrid, which the runs without spin lack. That can make it far too stable, so these levels and energies can't be trusted.", "These further numbers aren't settled. By DD-RSH-CAM's own states, at +2, +1 and 0, (+1/0) lies 2.33 eV inside the conduction band. A level so far inside a band says little of the defect, since one of its two states is then far from the lowest at its charge.", "The remaining notes are on the crystal's structure and ground state.", "The crystal's relaxation moved far from the starting structure."]}, "run_times": {"this_property": ["Our DFT code, r²SCAN DFPT permittivity and Born charges with their ground state (14 atoms, 6×6×6 k-mesh, further k-points of its own for the field's response): 11 s on 16 vCPUs (AMD EPYC).", "Our DFT code, RPA@r²SCAN dielectric matrix at one q-point with its ground state (14 atoms, 4 k-points, 1,204 empty bands, 150 eV screening cutoff): 15 s on 16 vCPUs (AMD EPYC).", "Our DFT code, DD-RSH-CAM single point (14 atoms, 5×5×5 k-mesh): 56 s on 16 vCPUs (AMD EPYC).", "Our DFT code, DD-RSH-CAM's screened stand-in single point with band energies (14 atoms, 5×5×5 k-mesh, bands at 1 k-point): 95 s on 16 vCPUs (AMD EPYC).", "Our DFT code, r²SCAN single point (14 atoms, 75 k-points): 6 s on 4 vCPUs (AMD EPYC).", "Our DFT code, HSE06 single point with band energies (14 atoms, 5×5×5 k-mesh, bands at 1 k-point): 52 s on 16 vCPUs (AMD EPYC).", "Our DFT code, r²SCAN single point with band energies (14 atoms, 128 k-points, bands at 4 k-points): 9 s on 4 vCPUs (AMD EPYC).", "Our DFT code, r²SCAN DFPT Γ-point phonons, permittivity and Born charges with their ground state (14 atoms, 6×6×6 k-mesh, further k-points of its own for the field's response): 41 s on 16 vCPUs (AMD EPYC).", "pydefect, finite-size charge corrections, 8 runs: 2 to 3 s each on 4 vCPUs, summing to 21 s.", "Its runs, timed or not, include those on the perfect crystal, and the semilocal search for the defect's structures."]}}